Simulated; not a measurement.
{"formula": "Ba2SnGeN", "space_group": "P2_1/m", "property": "Bader charges", "method": {"name": "r²SCAN+rVV10, with Bader's analysis of the density", "program": "our DFT code", "known_error": "In our tests on over 100 crystals, our DFT code's and VASP's mean charges of an element differed by 0.01 e in the median, and by about 0.3 e at most, in perchlorates, where our DFT code's match a calculation with all the electrons."}, "notes": ["A Bader charge is not an oxidation state: in a salt it's usually smaller, and in an alloy it also counts how the atoms share the space.", "Our own script averages the atoms' charges, and gives any maximum of the density on a bond between two like atoms of a non-metal or metalloid to those atoms.", "Electrons between the atoms, as in an electride, count as an atom's unless the density has a maximum there.", "The values leave out spin–orbit coupling."], "structure": {"cell": {"a": 7.212, "b": 4.304, "c": 9.904, "beta": 110.47}, "sites": [["Ba", "2e", 0.2089, 0.25, 0.4667], ["Ba", "2e", 0.2126, 0.25, 0.8673], ["Sn", "2e", 0.6854, 0.25, 0.8112], ["Ge", "2e", 0.5454, 0.25, 0.2807], ["N", "2e", 0.8194, 0.25, 0.3302]], "relaxed_in": "r²SCAN+rVV10", "starting_structure": "a calculated one from the Alexandria database"}, "values": {"mean_charges_e": {"Ba": 1.29, "Sn": -0.74, "Ge": -0.17, "N": -1.66}, "mean_basin_volumes_Å3": {"Ba": 28.9, "Sn": 42.8, "Ge": 24.5, "N": 18.9}}, "ground_state": {"method": "r²SCAN+rVV10", "program": "our DFT code", "energy_above_hull_meV_per_atom": 39, "magnetic_order": "none"}, "run_times": {"this_property": ["Our DFT code, r²SCAN+rVV10 single point with Bader charges (10 atoms, 320 k-points): 21 s on 16 vCPUs (AMD EPYC)."]}}